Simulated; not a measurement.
{"formula": "KCrUO6", "space_group": "P2_1/c", "property": "band gap", "method": {"name": "HSE06, without phonons or spin–orbit coupling, but for the values that name the coupling", "program": "dft", "known_error": "In our tests on 44 magnetic insulators of 3d metals, HSE06 missed the measured gap, mostly an edge of absorption, by 0.7 eV on average, and was usually too wide."}, "notes": ["HSE06's band edges were sought on its k-mesh, at points where the ground state's bands lie at or near their edges, and where its own levels pointed to a narrower gap. So a place that symmetry doesn't fix is usually taken from those bands, and is only rough.", "Excitations within a partly filled d shell can absorb light far below this gap.", "That is with the moments along c, and is only an estimate, since a magnet's band edges may be other states in the two methods.", "Coordinates of k are in the reciprocal axes of the conventional cell.", "The remaining notes are on the crystal's structure and ground state.", "r²SCAN+U can choose the wrong magnetic order, or give one to a crystal that really has none."], "caution": "The crystal's structure or ground state is in some doubt; see the notes after the results.", "values": {"band_gap_eV": 3.5, "gap_type": "direct", "valence_top_at": "near k = (0.17, 0.37, −0.33)", "conduction_bottom_at": "near k = (0.17, 0.37, −0.33)", "least_direct_gap_eV": 3.5, "band_gap_with_spin_orbit_eV": 3.34, "sizes_of_the_largest_moments_within_atomic_spheres_μB": {"Cr": 0.81, "O": 0.12}}, "structure": {"cell": {"a": 6.632, "b": 8.313, "c": 10.479, "beta": 103.58}, "sites": [["K", "4e", 0.037, 0.2235, 0.3438], ["Cr", "4e", 0.378, 0.642, 0.9478], ["U", "4e", 0.4852, 0.0207, 0.1776], ["O", "4e", 0.1403, 0.6295, 0.9461], ["O", "4e", 0.2117, 0.0667, 0.1292], ["O", "4e", 0.2412, 0.0251, 0.768], ["O", "4e", 0.4078, 0.709, 0.7876], ["O", "4e", 0.4543, 0.0624, 0.3968], ["O", "4e", 0.4658, 0.6587, 0.5074]], "relaxed_in": "r²SCAN+U (U = 1 eV on Cr and 1 eV on uranium)", "starting_structure": "a measured one from the Crystallography Open Database"}, "ground_state": {"method": "r²SCAN+U", "program": "dft", "energy_above_hull_meV_per_atom": 0, "band_gap_eV": 1.93, "band_gap_with_spin_orbit_eV": 1.77, "magnetic_order": "antiferromagnetic"}, "notes_on_the_results": {"notes": ["The valence bands are as high at the zone-boundary point k = (0, 0.5, 0.5), to within 0.01 eV.", "The conduction bands are as low at the zone-boundary point k = (0.5, 0.5, 0), to within 0.01 eV.", "A uranyl group also absorbs light from about 2.5 eV (Skrodzki et al., 2018, Sci. Rep. 8, 11629), by an excitation within the group, which a band gap leaves out.", "The gap with spin–orbit coupling is HSE06's, less the 0.16 eV that the coupling takes from the gap in r²SCAN+U on this structure.", "The remaining notes are on the crystal's structure and ground state.", "The ground state's band edges weren't searched for again with spin–orbit coupling, so its gap with that may be too wide."]}, "run_times": {"this_property": ["HSE06 single point with band energies (36 atoms, 18 k-points, bands at 9 k-points, spin-polarised): 16 min on 32 vCPUs (AMD EPYC)."]}}